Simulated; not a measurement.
{"step": "Ru(CH2C(CH)CH2)* → Ru* + CH2C(CH)CH2*", "face": "RuAl(100)", "about": "Part of a network of reactions for the thermal atomic layer deposition of RuAl on itself. The slab was cut from the crystal at rev-vdW-DF2's lattice (a = 2.993 Å), and is 8.8 Å thick, with its lowest 57% of atoms held and Al outermost. In rev-vdW-DF2 it had the lowest surface energy of 8 endings of 5 low-index faces that aren't polar, each in its smallest cell, at chemical potentials midway between those of the film's equilibria with its two neighbouring solids. In rev-vdW-DF2's tests of this slab with Cl, CO and an adatom, a finer k-mesh than the energies' moved an energy of adsorption by up to 0.02 eV (0.9%), a wider cell (where the site was the same) by 0.02 eV (0.9%), and more held layers by 0.02 eV (1.2%), where the percentages are of those energies' mean size.", "method": "Plane-wave PAW DFT in our DFT code. rev-vdW-DF2 made the structures and vibrations, from starts that learned potentials proposed, and r²SCAN+rVV10, optB88-vdW and RPBE are single points on those structures. optB88-vdW is close kin to rev-vdW-DF2, so their agreement shows little, and RPBE has no dispersion, so it binds large fragments too weakly. A star marks what is adsorbed. Each fragment is alone in its cell on a clean face, where a film that grows is crowded and rough. Energies are electronic, with no zero-point energy unless they say so. The slab is Al48Ru36, with its lowest 48 atoms held, in a cell of 1.07 nm² by 27.5 Å, with a dipole correction. Its k-mesh is 2×2 shifted for structures and 3×3 for energies, which are extrapolated from a Gaussian smearing of 0.2 eV. Each energy had a search for lower electronic states. rev-vdW-DF2's also tested for a magnet, and the other methods have spin only where it found one. Wavenumbers are with the slab held still, so by the reduced mass the stretch of a bond to one of its atoms is too low, by up to about half where that atom is much the lighter. Reactants and products are each at their lowest found, and apart, from runs that aren't among those timed here. Atoms count as bonded within 1.22 times the sum of their covalent radii plus 0.1 Å, and hollows of different stacking aren't told apart.", "search": "The learned potential PET-MAD began 32 scans, and refined the lowest, which it also tried at 24 other places. Another learned potential climbed from 32 copies of the lowest tops. DFT tried 1 of the lowest paths, and a lower one may exist. Moves between sites and conformers are taken to be faster than the step. One calculator jumped between all these structures, which is the likely cause of any warning on its trajectory's energy.", "known_errors": ["Against 15 barriers of small molecules on Ru, Rh, Ir and NiAl, derived from measurements (three are those of functionals that match molecular beams, one of them RPBE), the mean absolute error was 0.41 eV (46% of the mean size) in rev-vdW-DF2, 0.50 (55%) in r²SCAN+rVV10, 0.35 (39%) in optB88-vdW and 0.16 (18%) in RPBE. On average rev-vdW-DF2 put the 7 from the gas 0.56 eV (77%) too low, the 5 splittings on the surface 0.29 eV (31%) too low and the 3 recombinations 0.28 eV (22%) too high. In rev-vdW-DF2, 29 differences between them of over 0.2 eV (0.87 on average) were 58% off, and 86% had the right sign. So rev-vdW-DF2 missed our pass mark (0.2 eV and 25%, with differences under 50% off and 85% right in sign). RPBE met it. Trends between faces are barely tested. No measured case had a halogen, a precursor or a large ligand, or was on Mo or a silicide.", "In all 26 whole reactions that were checked against tabulated enthalpies (of metal halides, carbonyls and RuO₄), all four methods put the way from the gaseous precursor to the film too far uphill, by a mean 1.6 to 1.9 eV a molecule (47% to 57% of the mean size). Their spread doesn't show this error, and how it's shared among the steps is unknown.", "A random 162 steps were searched again on PET-MAD alone, about three times as hard and from another seed. In rev-vdW-DF2 its top was over 0.1 eV lower (about 14% of a typical barrier) in 24, and that much higher in 11. Only 10 of the lower ones were converged saddles that lead to the products, and those were at most 0.5 eV lower.", "As a test of the program alone, VASP made r²SCAN+rVV10 single points on the same structures for 1099 steps of smaller fragments without spin. Its barriers differed from our DFT code's by a mean 0.004 eV (0.6% of their mean size), and by at most 0.03."], "outcome": "The top is a saddle that was converged on DFT's forces, with a negative curvature along its mode. DFT relaxations from its two sides gave the structures before and after it. Those could stop at 0.05 eV/Å, so either may be a shelf and no true minimum.", "top_above_the_reactants_eV": {"rev-vdW-DF2": 0.81, "r²SCAN+rVV10": 0.94, "optB88-vdW": 0.74, "RPBE": 0.73, "range": "0.21 eV, 26% of their mean size (0.20 eV without RPBE)"}, "reaction_energy_eV": {"rev-vdW-DF2": 0.09, "r²SCAN+rVV10": 0.25, "optB88-vdW": 0.0, "RPBE": -0.03, "range": "0.28 eV, of values near zero (0.25 eV without RPBE)", "signs": "too near zero to tell"}, "rates": {"about": "By transition-state theory, at kT/h over the highest in free energy of the top and the two sides, with no tunnelling, diffusion or count of equivalent paths. Where two fragments meet, a constant is per site, and is to be multiplied by both coverages. The adsorbate's atoms vibrate harmonically on a rigid slab, with imaginary modes and those under 50 cm⁻¹ raised to that, which understates the entropy of what is loosely bound.", "°C": [200, 300, 400], "forward": {"rev-vdW-DF2_zero_point_change_to_the_top_eV": 0.0, "rev-vdW-DF2_prefactor_over_the_top_at_300_°C_per_s": "5.0e+12", "log10_rate_constant_per_s": {"rev-vdW-DF2": [4.1, 5.6, 6.6], "r²SCAN+rVV10": [2.7, 4.5, 5.7], "optB88-vdW": [4.8, 6.2, 7.2], "RPBE": [4.9, 6.2, 7.2], "range": [2.2, 1.7, 1.5], "range_without_RPBE": [2.1, 1.7, 1.5]}}, "backward": {"rev-vdW-DF2_zero_point_change_to_the_top_eV": -0.01, "rev-vdW-DF2_prefactor_over_the_top_at_300_°C_per_s": "4.2e+12", "log10_rate_constant_per_s": {"rev-vdW-DF2": [5.0, 6.3, 7.3], "r²SCAN+rVV10": [5.4, 6.6, 7.5], "optB88-vdW": [4.8, 6.2, 7.1], "RPBE": [4.5, 5.9, 6.9], "range": [0.9, 0.7, 0.6], "range_without_RPBE": [0.6, 0.4, 0.4]}}}, "in_rev-vdW-DF2": {"apart": {"Ru(CH2C(CH)CH2)*": "Ru to 4 Al and 1 Ru; C to 1 Al (×3)", "Ru*": "Ru to 4 Al and 1 Ru", "CH2C(CH)CH2*": "C to 2 Al; C to 1 Al (×2)"}, "along_the_path": {"before": {"eV_against_the_top_on_the_structures_mesh": -0.21, "parting_Ru1–C2_Å": 2.12, "bonded": "Ru to 4 Al and 1 Ru; C to 1 Al (×3)"}, "top": {"eV_against_the_top_on_the_structures_mesh": 0.0, "parting_Ru1–C2_Å": 2.73, "bonded": "Ru to 4 Al and 1 Ru; C to 1 Al (×3)"}, "after": {"eV_against_the_top_on_the_structures_mesh": -0.55, "parting_Ru1–C2_Å": 3.96, "bonded": "Ru to 4 Al and 1 Ru; C to 2 Al; H to 1 Al; C to 1 Al (×2)"}}, "at_the_top": {"bonds_to_the_slab_Å": {"Ru1–Al(s)": [2.39, 2.47, 2.47, 2.6], "Ru1–Ru(s)": [2.95], "C2–Al(s)": [2.05], "C5–Al(s)": [2.15], "C8–Al(s)": [2.08]}, "own_bonds_Å": {"C2–C4": 1.43, "C4–C5": 1.47, "C4–C8": 1.45}, "bader_charge_e": -3.55, "bader_charges_e": {"Ru1": -1.61, "C2": -0.77, "C4": -0.02, "C5": -0.55, "C8": -0.55}, "work_function_eV": {"clean": 3.36, "with_it": 4.03}, "d_band_centre_of_the_bonded_atoms_when_clean_eV": -1.24, "largest_move_of_a_slab_atom_Å": 0.34, "wavenumbers_cm-1": "99i 118 129 135 168 183 327 354 375 451 525 604 657 666 709 856 865 930 1003 1017 1049 1243 1306 1398 1422 2903 2937 2970 2999 3039", "structure_Å": "Ru1 0.00 0.00 1.54; C2 2.70 0.06 1.92; H3 3.00 -0.96 2.22; C4 3.63 1.09 2.26; C5 5.08 0.87 2.32; H6 5.36 -0.16 2.58; H7 5.61 1.58 2.98; C8 3.21 2.48 2.21; H9 2.16 2.65 2.48; H10 3.88 3.18 2.73; Ru(s) -0.28 -0.05 -1.40; Al(s) 0.12 -2.02 0.12; Al(s) -0.67 1.91 0.13; Al(s) 1.86 0.33 0.08; Al(s) -2.21 -0.46 0.25; Al(s) 5.81 1.15 0.32; Al(s) 3.38 2.87 0.17"}}, "run_times": ["a search for a fragment's poses with the learned potential PET-MAD (94 atoms): 689 s on 16 vCPUs (AMD EPYC).", "a search for a step's saddles with the learned potential PET-MAD (94 atoms): 873 s on 16 vCPUs (AMD EPYC).", "rev-vdW-DF2 search for a saddle and its ends in our DFT code, with the learned potential PET-MAD choosing the steps (94 atoms): 639 s on 16 vCPUs (AMD EPYC).", "rev-vdW-DF2 relaxation of a slab in our DFT code (84 atoms): 28 s on 16 vCPUs (AMD EPYC).", "rev-vdW-DF2 single point on a slab in our DFT code, with a search for lower electronic states, 3 runs (84 to 94 atoms): 16 to 298 s each on 16 vCPUs (AMD EPYC).", "r²SCAN+rVV10 single point on a slab in our DFT code, with a search for lower electronic states, 2 runs (84 to 94 atoms): 105 to 248 s each on 16 vCPUs (AMD EPYC).", "optB88-vdW single point on a slab in our DFT code, with a search for lower electronic states, 2 runs (84 to 94 atoms): 30 to 66 s each on 16 vCPUs (AMD EPYC).", "RPBE single point on a slab in our DFT code, with a search for lower electronic states, 2 runs (84 to 94 atoms): 25 to 49 s each on 16 vCPUs (AMD EPYC).", "searches for saddles and their ends with a learned potential, and not DFT (94 atoms): 22 s on one shared H100.", "rev-vdW-DF2 force constants of an adsorbate by finite differences in our DFT code, 2 runs (94 atoms): 587 to 601 s each on 16 vCPUs (AMD EPYC)."]}